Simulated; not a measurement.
{"formula": "CaMg2Sb2", "space_group": "P-3m1", "property": "effective masses", "method": {"name": "r²SCAN+rVV10 without spin–orbit coupling or phonons, as the bare bands' conductivity masses, averaged over each edge's carriers at 300 K", "program": "The DFT code and BoltzTraP2 26.3.1", "known_error": "In our tests against HSE06 with spin–orbit coupling, r²SCAN's mean masses were 8% off for the electrons of 12 semiconductors and 13% off for the holes of nine, which were mostly too light."}, "notes": ["A carrier's mass is the harmonic mean over directions.", "The distance to the next band is the least at one k-point, among the states within 0.1 eV of the edge.", "Spin–orbit coupling on its heavy atoms can change the masses markedly.", "The remaining notes are on the crystal's structure and ground state.", "Without spin–orbit coupling, a narrow gap in r²SCAN+rVV10 of a compound of Sb, Te, Hg or Tl can be too wide as well as too narrow.", "With spin–orbit coupling a gap in r²SCAN+rVV10 is usually too narrow, so it needn't be nearer the real one than the gap without."], "structure": {"cell": {"a": 4.648, "c": 7.523}, "sites": [["Ca", "1a", 0, 0, 0], ["Mg", "2d", "1/3", "2/3", 0.3687], ["Sb", "2d", "1/3", "2/3", 0.7549]], "relaxed_in": "r²SCAN+rVV10", "starting_structure": "a measured one from the Crystallography Open Database"}, "values": {"electron_mass_mₑ": 0.33, "electron_masses_by_direction_mₑ": {"in the ab plane": 0.24, "along c": 1.3}, "electron_density_of_states_mass_mₑ": 1.1, "effective_density_of_conduction_states_at_300_K_per_cm3": 2.9e+19, "conduction_bottom_at": "M", "distance_to_the_next_conduction_band_eV": 1.1, "hole_mass_mₑ": 0.33, "hole_masses_by_direction_mₑ": {"in the ab plane": 0.75, "along c": 0.15}, "hole_density_of_states_mass_mₑ": 0.41, "effective_density_of_valence_states_at_300_K_per_cm3": 6.6e+18, "valence_top_at": "Γ", "distance_to_the_next_valence_band_eV": 0.09}, "ground_state": {"method": "r²SCAN+rVV10", "program": "dft", "energy_above_hull_meV_per_atom": 0, "magnetic_order": "none"}, "run_times": {"this_property": ["r²SCAN+rVV10 single point with band energies, 2 runs (5 atoms, 75 k-points): 4 s (bands at 54 k-points) and 16 s (bands at 202 k-points) on 4 vCPUs (AMD EPYC).", "r²SCAN+rVV10 single point with band energies, 4 runs (5 atoms, 75 k-points): from 4 s (bands at 252 k-points) to 4 s (bands at 320 k-points) on 16 vCPUs (AMD EPYC), summing to 16 s.", "BoltzTraP2, band interpolation and Boltzmann transport (5 atoms, 4 bands, 723 irreducible k-points): 32 s on 4 vCPUs (Intel Xeon).", "Together these used 7.7 vCPU-minutes."]}}